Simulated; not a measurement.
{"formula": "BaRhAgGe", "space_group": "P4/nmm", "property": "relaxed structure and formation energy", "method": {"name": "r²SCAN", "program": "dft", "known_error": "On alloys and other crystals with few anions or none in our tests, it missed measured formation enthalpies by 0.05 eV per atom and volumes by 1.5% on average. Its competing phases and elements may have used any of our builds. Put on one zero, their energies agreed within 0.13 meV per atom in nine of ten, but about one magnetic run in fifty ended in another state."}, "notes": ["A learned potential took the relaxation's first steps, and DFT finished it. No distortion of lower symmetry was looked for, except any that an order of spins or orbitals brings, so the crystal may be unstable against one.", "The hull is built from a list of measured and predicted phases of these elements, in the same method. Most of those were relaxed by a learned potential and then loosely by DFT, which in a few left the potential's cell as it was.", "In our tests the cohesive energies of 22 transition metals missed by 0.4 eV per atom on average, and a compound carries its elements' errors in proportion.", "The states at the Fermi level are averaged over about 0.1 eV.", "The formation energy is relative to bcc Ba, fcc Rh, fcc Ag and diamond Ge.", "Our list of phases has no other structure of this formula, so none was compared."], "structure": {"origin_choice": 2, "cell": {"a": 4.113, "c": 11.737}, "sites": [["Ba", "2c", 0.25, 0.25, 0.258], ["Rh", "2a", 0.75, 0.25, 0], ["Ag", "2b", 0.75, 0.25, 0.5], ["Ge", "2c", 0.25, 0.25, 0.8896]], "relaxed_in": "r²SCAN", "before_relaxation": {"source": "a calculated one from the Alexandria database", "space_group": "P4/nmm", "origin_choice": 2, "cell": {"a": 4.155, "c": 11.768}, "sites": [["Ba", "2c", 0.25, 0.25, 0.2578], ["Rh", "2a", 0.75, 0.25, 0], ["Ag", "2b", 0.75, 0.25, 0.5], ["Ge", "2c", 0.25, 0.25, 0.888]]}}, "values": {"formation_energy_eV_per_atom": -0.555, "energy_above_hull_meV_per_atom": 70, "cohesive_energy_eV_per_atom": 4.11, "band_gap_eV": 0.0, "states_at_fermi_level_per_eV_per_atom": 0.44, "unenhanced_sommerfeld_coefficient_mJ_per_K2_per_mol_of_atoms": 1.04, "density_g_per_cm3": 7.04, "volume_Å3_per_atom": 24.82, "magnetic_order": "none", "dimensions_of_bonding": 3, "is_polar": false, "nearest_neighbours_Å": {"Rh–Ge": 2.43, "Ag–Ag": 2.91, "Ba–Ge": 3.39}, "neighbours": {"Ba": "4 Ge at 3.39 Å, 4 Ag at 3.51 Å, 4 Rh at 3.66 Å and 4 Ba at 4.11 Å", "Rh": "4 Ge at 2.43 Å, 4 Rh at 2.91 Å and 4 Ba at 3.66 Å", "Ag": "4 Ag at 2.91 Å and 4 Ba at 3.51 Å", "Ge": "4 Rh at 2.43 Å and 4 Ba at 3.39 Å"}, "shortest_distances_of_other_pairs_Å": {"Ge–Ge": 3.9}, "lowest_mixture_of_other_formulas": [{"formula": "BaRh2Ge2", "space_group": "I4/mmm", "share_of_atoms": 0.625, "formation_energy_eV_per_atom": -0.824, "structure_is_from": "the Materials Project"}, {"formula": "BaAg2", "space_group": "P6/mmm", "share_of_atoms": 0.375, "formation_energy_eV_per_atom": -0.291, "structure_is_from": "the Materials Project"}], "energy_above_that_mixture_meV_per_atom": 70}, "notes_on_the_results": {"notes": ["The BaAg₂ in the mixture lies 7 meV per atom below a measured form, which is in space group Imma (COD 2009180).", "No lower state came from starting with parallel or opposed spins."]}, "run_times": {"relaxation_and_ground_state": ["The learned potential PET-MAD, first guess at the structure, which DFT may not use (8 atoms): 11 s on 4 vCPUs (AMD EPYC).", "r²SCAN single point, 8 runs: from 9 s (8 atoms, 144 k-points, spin-polarised, light settings) to 44 s (8 atoms, 432 k-points) on 4 vCPUs, summing to 3.5 min.", "r²SCAN single point, 2 runs (16 atoms, 72 k-points, spin-polarised, light settings): 24 to 30 s each on 16 vCPUs (Intel Xeon).", "r²SCAN relaxation (8 atoms, 196 k-points, 5 steps): 13 s on 4 vCPUs (AMD EPYC).", "r²SCAN single point with band energies (8 atoms, 256 k-points, bands at 130 k-points): 16 s on 16 vCPUs (Intel Xeon).", "Together these used 34 vCPU-minutes."]}}